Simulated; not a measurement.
{"series": "infrared bands: on several surfaces: MoCl₅ binds at X–H and loses Cl as HCl", "what_changes": "the surface", "about": "These values are gathered from the members' own records, and the series may have further members that aren't given here. A pair of members is compared in the methods that have both. The methods disagree on it if two put it in opposite orders, each by more than any stated margin, and it's otherwise too close to tell if one is within that margin. Signs are counted likewise. A percentage is null where the mean size is within the margin. Agreement between methods doesn't show that they're right.", "quantities": [{"quantity": "the harmonic wavenumber of the highest heavy-atom stretch of Hal on M, after the step, in cm⁻¹", "methods_and_checks": [{"for": ["Si(100)-(2×1), with one H on each dimer atom"], "about": "Plane-wave PAW DFT on slabs in VASP 6.6.1, with each method's force constants at its own minimum, for the atoms around the named group alone. In the quantity's name, M stands for an added group's central atom, A for one of the face's own atoms other than C, N, O or a chalcogen, and Hal for a halogen. A mean is over r²SCAN+rVV10's modes of that motion, by our code's assignment, whatever their phase or intensity, so neither it nor a highest mode need be where a member's band peaks. The other methods' modes are matched to those. Anharmonicity, which these values lack, lowers a stretch of H by about 4%, or more if it's hydrogen-bonded. Against 31 measured bands of groups on semiconductors, r²SCAN+rVV10's wavenumbers (with anharmonicity for stretches of H, and otherwise harmonic) are a median 0.6% off, or 12 cm⁻¹, with 12 too high. 30 are within 6%, and the worst is 7% off. Of 23 differences of 20 cm⁻¹ or more between like bands, 23 have the right sign, and their median error is 30%. That passed our marks, which were a median of 2.5%, nine in ten within 6%, four signs in five, and differences to 50%."}, {"for": ["α-cristobalite SiO₂(101) with 4.9 single silanols per nm²"], "about": "Plane-wave PAW DFT on slabs in VASP 6.6.1, with each method's force constants at its own minimum, for the atoms around the named group alone. In the quantity's name, M stands for an added group's central atom, A for one of the face's own atoms other than C, N, O or a chalcogen, and Hal for a halogen. A mean is over r²SCAN+rVV10's modes of that motion, by our code's assignment, whatever their phase or intensity, so neither it nor a highest mode need be where a member's band peaks. The other methods' modes are matched to those. Anharmonicity, which these values lack, lowers a stretch of H by about 4%, or more if it's hydrogen-bonded. Against 27 measured bands of groups on oxides and nitrides, mostly as powders or films, r²SCAN+rVV10's wavenumbers (with anharmonicity for stretches of H, and otherwise harmonic) are a median 1.5% off, or 27 cm⁻¹, with 11 too high. 25 are within 6%, and the worst is 9% off. Of 24 differences of 20 cm⁻¹ or more between like bands, 19 have the right sign, and their median error is 60%. 2 more measured bands couldn't be matched with a calculated one. 1 hadn't finished, and couldn't turn the verdict. That missed our marks, which were a median of 2.5%, nine in ten within 6%, four signs in five, and differences to 50%."}], "members": [{"member": "Si(100)-(2×1), with one H on each dimer atom", "note": "Here it's the highest heavy-atom stretch of Cl on Mo.", "r²SCAN+rVV10": 422.0, "rev-vdW-DF2": 408.0, "PBEsol": 436.0}, {"member": "α-cristobalite SiO₂(101) with 4.9 single silanols per nm²", "note": "Here it's the highest heavy-atom stretch of Cl on Mo.", "r²SCAN+rVV10": 432.0, "rev-vdW-DF2": 422.0, "PBEsol": 433.0}], "agreement": {"margin": 10.0, "all methods": {"on_each_member's_sign": {"agree": 2, "disagree": 0}, "on_each_pair's_order": {"agree": 0, "disagree": 0, "too_close_to_tell": 1}}, "rev-vdW-DF2 against r²SCAN+rVV10": {"on_each_member's_sign": {"agree": 2, "disagree": 0}, "on_each_pair's_order": {"agree": 0, "disagree": 0, "too_close_to_tell": 1}, "mean_difference": -12.0, "mean_absolute_difference_as_percent_of_the_mean_size": 2.8, "mean_absolute_difference_in_changes_between_members_as_percent_of_their_mean_size": null}, "PBEsol against r²SCAN+rVV10": {"on_each_member's_sign": {"agree": 2, "disagree": 0}, "on_each_pair's_order": {"agree": 0, "disagree": 0, "too_close_to_tell": 1}, "mean_difference": 7.5, "mean_absolute_difference_as_percent_of_the_mean_size": 1.8, "mean_absolute_difference_in_changes_between_members_as_percent_of_their_mean_size": null}}}]}